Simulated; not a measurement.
{"formula": "Cu2V3Sb(PO4)6", "space_group": "P1", "property": "orbital make-up of the electronic states", "method": {"name": "r²SCAN+U (U = 1 eV on V), with Löwdin's projections of the states", "program": "our DFT code", "known_error": "In our tests on eleven compounds of Cr to Ni, VASP's U, which acts on other orbitals than our DFT code's, gave the d states 1 to 9 points more of the valence edge, in one made the lowest empty state another band's, and moved the d states' centre up by up to 0.4 eV and the anion's p down by up to 0.6 in the five where those were compared, while another choice of orbitals often changes a share by 10 to 60% of itself."}, "notes": ["Our DFT code projects the states on free atoms' orbitals, made orthogonal by Löwdin's method, and our own script averages over energy, so counts and shares are approximate.", "A shell's centre is the mean energy of the middle 80% of its filled states, over all its element's atoms, and its marks are the means around their 10% and 90% points. Its count includes its share of the bonds, so a formally empty shell has one too.", "Energies are from the Fermi level, and states are counted down to −12 eV, or −17 for Sb 5s. A shell may have gaps between its marks, so its centre is a mean and needn't be a level. Weight in a distant band can pull a mark far out, and the centre too.", "The U lowers the filled states of the shell that it acts on and raises the empty ones, so these figures depend on its size.", "Densities of states are of both spins, and are converged to about 5%, except beside narrow peaks and in dips. Those at the Fermi level are averaged over about 0.1 eV, so beside a steep edge they take in its tail.", "The rest of the states lies in shells that aren't named, such as most elements' outer s, or in no orbital, as between the atoms. Most metals' empty p shells aren't projected on, so their neighbours' counts and shares take in part of that weight.", "These states are calculated without spin–orbit coupling, which would split Sb 5p.", "The remaining notes are on the crystal's structure and ground state.", "r²SCAN binds monovalent Cu in oxides too weakly against divalent Cu and the metal, by about 0.1 eV for each Cu atom in our test against measurement. So it makes Cu₂O unstable against CuO and Cu, though the real one is stable.", "r²SCAN+U can choose the wrong magnetic order, or give one to a crystal that really has none.", "With a U, an order of the d orbitals can distort a crystal far more than it really does."], "caution": "Some of these results are doubtful; see the notes after them.", "values": {"filled_shells": {"Cu 3d": {"electrons_per_atom": 9.4, "centre_eV": -2.32, "lower_mark_eV": -4.7, "upper_mark_eV": -1.3}, "V 3d": {"electrons_per_atom": 3.0, "centre_eV": -2.94, "lower_mark_eV": -7.8, "upper_mark_eV": -0.3}, "Sb 5s": {"electrons_per_atom": 0.6, "centre_eV": -12.45, "lower_mark_eV": -13.0, "upper_mark_eV": -7.0}, "Sb 5p": {"electrons_per_atom": 1.1, "centre_eV": -9.06, "lower_mark_eV": -10.9, "upper_mark_eV": -5.0}, "P 3p": {"electrons_per_atom": 1.0, "centre_eV": -7.08, "lower_mark_eV": -8.7, "upper_mark_eV": -4.1}, "O 2p": {"electrons_per_atom": 5.0, "centre_eV": -4.88, "lower_mark_eV": -8.5, "upper_mark_eV": -2.4}}, "states_at_the_fermi_level_per_eV_per_atom": 0.28, "mean_states_per_eV_per_atom_in_ranges_from_the_fermi_level": {"−1.5 to 0 eV": 0.19, "−0.3 to 0 eV": 0.094, "0 to 0.3 eV": 0.14, "0 to 1.5 eV": 0.092}, "shares_at_the_fermi_level_percent": {"V 3d": 39, "Cu 3d": 37, "O 2p": 20, "P 3p": 1, "the rest": 3}, "states_at_the_fermi_level_per_eV_per_atom_of_its_element": {"Cu 3d": 1.85, "V 3d": 1.31, "Sb 5s": 0.005, "Sb 5p": 0.002, "P 3p": 0.016, "O 2p": 0.085}}, "structure": {"cell": {"a": 8.495, "b": 8.517, "c": 8.589, "alpha": 90.34, "beta": 119.53, "gamma": 119.2}, "sites": [["Cu", "1a", 0, 0, 0], ["Cu", "1a", 0.1456, 0.3887, 0.6903], ["V", "1a", 0.2846, 0.4322, 0.1446], ["V", "1a", 0.6942, 0.0727, 0.3612], ["V", "1a", 0.7071, 0.573, 0.8684], ["Sb", "1a", 0.2698, 0.9146, 0.6322], ["P", "1a", 0.203, 0.764, 0.2432], ["P", "1a", 0.2046, 0.2507, 0.4649], ["P", "1a", 0.4921, 0.2508, 0.0421], ["P", "1a", 0.4937, 0.7514, 0.9611], ["P", "1a", 0.777, 0.7517, 0.5371], ["P", "1a", 0.7853, 0.2382, 0.7685], ["O", "1a", 0.0031, 0.2406, 0.4315], ["O", "1a", 0.0284, 0.7787, 0.0741], ["O", "1a", 0.1562, 0.738, 0.3994], ["O", "1a", 0.1831, 0.0623, 0.4819], ["O", "1a", 0.1987, 0.593, 0.1857], ["O", "1a", 0.2254, 0.2784, 0.3031], ["O", "1a", 0.298, 0.2285, 0.041], ["O", "1a", 0.329, 0.7444, 0.7617], ["O", "1a", 0.3395, 0.5471, 0.9532], ["O", "1a", 0.3827, 0.0845, 0.8689], ["O", "1a", 0.3841, 0.4122, 0.6567], ["O", "1a", 0.4214, 0.9527, 0.3273], ["O", "1a", 0.5664, 0.045, 0.6898], ["O", "1a", 0.5733, 0.9001, 0.1224], ["O", "1a", 0.5846, 0.5886, 0.3536], ["O", "1a", 0.6275, 0.4417, 0.028], ["O", "1a", 0.6403, 0.235, 0.2254], ["O", "1a", 0.6841, 0.7743, 0.961], ["O", "1a", 0.764, 0.7265, 0.7073], ["O", "1a", 0.774, 0.4018, 0.8136], ["O", "1a", 0.8025, 0.9386, 0.5146], ["O", "1a", 0.8419, 0.2616, 0.6201], ["O", "1a", 0.9591, 0.2258, 0.9411], ["O", "1a", 0.9827, 0.7581, 0.5853]], "relaxed_in": "r²SCAN+U (U = 1 eV on V)", "starting_structure": "a calculated one from the Materials Project"}, "ground_state": {"method": "r²SCAN+U", "program": "our DFT code", "energy_above_hull_meV_per_atom": 27, "magnetic_order": "ferrimagnetic", "kind_of_order_is_decided_in_this_method": false}, "notes_on_the_results": {"notes": ["What a shell has below the lowest energy that is counted, as in the 2s bands of N, O and F, is left out, so its count can be short. That limit may run through a band here, so the marks and centres of Sb 5p may depend on it.", "Within 1.5 eV of the Fermi level the density of states, per eV and atom and averaged over about 0.1 eV, is highest (0.46) at the lower end of that range. Unaveraged, it is under 0.002, as in a gap or a very light band, from about +0.38 to +1.13 eV.", "The remaining notes are on the crystal's structure and ground state.", "The crystal's relaxation moved far from the starting structure.", "The crystal's relaxation began in space group R3 with 36 atoms in the primitive cell, and didn't keep that symmetry.", "The magnetic order is undecided, since the lowest states are too close to rank with confidence.", "The electrons with a U may settle in several states, and this is the lowest that a search found in this cell.", "The ground state's Fermi level lies about 0.3 eV below a gap of about 0.8 eV, with 2 holes between them for every 36 atoms.", "The crystal comes out as a metal with its U, which suits insulators: a U favours moments, and an order of charges or orbitals that would open a gap can be missed."]}, "run_times": {"this_property": ["Our DFT code, r²SCAN+U single point with density of states (36 atoms, 150 k-points, 1,100-point k-mesh for the density of states, spin-polarised): 25 min on 16 vCPUs (AMD EPYC)."]}}